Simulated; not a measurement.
{"formula": "BaAu2SiTe4", "space_group": "I222", "property": "surface energy and band edges", "of": {"face": "(0 1 0)", "termination": "2 Te, with BaAu2Si at 1.50 Å beneath it as cut"}, "method": {"name": "r²SCAN+rVV10 on a slab, with HSE06 for the band edges that are marked so", "program": "dft", "known_error": "In our tests on ten faces, ionisation energies were on average 0.4 eV off in HSE06 and 0.8 in r²SCAN, and up to 1.1 and 1.7 too low (MgO), and seven faces' affinities 0.3 and 0.4 eV off on average, and up to 0.9 and 1.2; the surface energy is untested."}, "notes": ["The cut breaks 6.4 Ba–Te (3.69 Å) bonds per nm², besides 6.4 Au–Te (3.34 Å) contacts, for the two new faces together.", "The slab is bare and stoichiometric. A learned potential (PET-OMat) chose its cut and starting positions, from which r²SCAN+rVV10 relaxed it, with its middle held. A reconstruction may have been missed.", "The remaining notes are on the crystal's structure and ground state.", "The ground state's two gaps alone don't show whether spin–orbit coupling has inverted the bands.", "Without spin–orbit coupling, a narrow gap in r²SCAN+rVV10 of a compound of Sb, Te, Hg or Tl can be too wide as well as too narrow."], "caution": "Some of these results are doubtful; see the notes after them.", "structure": {"cell": {"a": 7.174, "b": 8.279, "c": 8.738}, "sites": [["Ba", "2a", 0, 0, 0], ["Au", "4j", 0, 0.5, 0.1676], ["Si", "2c", 0, 0, 0.5], ["Te", "8k", 0.201, 0.1814, 0.6653]], "relaxed_in": "r²SCAN+rVV10", "starting_structure": "a calculated one from the Open Quantum Materials Database", "slab": {"atoms": 40, "thickness_A": 20.7, "surface_cell": {"a": 7.17, "b": 8.74, "gamma": 90.0}}}, "values": {"surface_energy_J_per_m2": 0.29, "ionisation_energy_eV": 4.76, "electron_affinity_eV": 4.52, "ionisation_energy_hse06_eV": 4.9, "electron_affinity_hse06_eV": 4.37, "gap_at_face_eV": 0.24, "tensile_surface_stress_averaged_over_directions_N_per_m": 0.6, "outer_atoms_move_out_from_slab_middle_A": {"Te": 0.08}}, "ground_state": {"method": "r²SCAN+rVV10", "program": "dft", "energy_above_hull_meV_per_atom": 39, "magnetic_order": "none"}, "notes_on_the_results": {"notes": ["The values leave out spin–orbit coupling, which takes the crystal's gap from 0.24 to 0.22 eV, and can move both band edges. If it inverts the bands, the real face may have states that cross the gap."]}, "run_times": {"this_property": ["The learned potential PET-OMat, first guess at the structure, which DFT may not use (8 atoms): 8 s on 4 vCPUs (Intel Xeon).", "The learned potential PET-OMat, screening and relaxations of candidate slabs, 3 runs (at most 128 atoms): from 29 s (1 face) to 5.6 min (12 faces) on 16 vCPUs (AMD EPYC), summing to 7.4 min.", "r²SCAN+rVV10 relaxation in a fixed cell, 7 runs (cell with vacuum): from 29 s (24 atoms, 12 k-points, 4 steps) to 3.1 min (64 atoms, 8 k-points, 7 steps) on 16 vCPUs (AMD EPYC), summing to 8.2 min.", "r²SCAN+rVV10 single point, 13 runs: from 16 s (24 atoms, 16 k-points, cell with vacuum) to 1.8 min (64 atoms, 12 k-points, cell with vacuum) on 16 vCPUs (AMD EPYC), summing to 11 min.", "r²SCAN+rVV10 single point, 5 runs: from 14 s (8 atoms, 128 k-points) to 34 s (24 atoms, 6 k-points, cell with vacuum) on 4 vCPUs (AMD EPYC), summing to 2.0 min.", "r²SCAN+rVV10 single point with band energies, 3 runs (cell with vacuum): from 65 s (40 atoms, 16 k-points, bands at 16 k-points) to 3.4 min (64 atoms, 12 k-points, bands at 17 k-points) on 16 vCPUs (AMD EPYC), summing to 5.8 min.", "r²SCAN+rVV10 single point with band energies (8 atoms, 4×4×4 k-mesh, bands at 1 k-point): 12 s on 4 vCPUs (AMD EPYC).", "HSE06 single point (8 atoms, 4×4×4 k-mesh): 25 s on 16 vCPUs (AMD EPYC).", "HSE06 single point with band energies (8 atoms, 4×4×4 k-mesh, bands at 4 k-points): 59 s on 16 vCPUs (AMD EPYC).", "HSE06 single point, 3 runs (6 k-points, cell with vacuum): from 75 s (24 atoms) to 6.2 min (48 atoms) on 16 vCPUs (AMD EPYC), summing to 8.7 min.", "Together these used 11 vCPU-hours.", "These runs were for 4 cuts of its faces together."]}}